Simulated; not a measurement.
{"formula": "Rb4MnBr7", "space_group": "C2/m", "property": "refractive index and optical absorption", "method": {"name": "r²SCAN+U+rVV10 by independent particles, moved to HSE06's gap, without excitons, local fields, phonons or spin–orbit coupling", "program": "dft", "known_error": "We have no test on magnets, and in our tests on 54 other crystals with direct gaps over 1.2 eV, it missed the refractive index measured below the gap by 3% on average."}, "notes": ["The onsets share the error of HSE06's gap. We have no test on such magnets, and in our tests on 44 magnetic insulators of 3d metals HSE06 missed the measured gap by 0.7 eV on average.", "The remaining notes are on the crystal's structure and ground state.", "In our tests on five chlorides and bromides, the gap in r²SCAN with a U was up to 1.5 eV too narrow.", "r²SCAN+U+rVV10 can choose the wrong magnetic order, or give one to a crystal that really has none."], "caution": "Some of these results are doubtful; see the notes after them.", "values": {"refractive_index_at_long_wavelengths": 1.93, "electronic_permittivity": 3.71, "refractive_index_at_589_nm": 1.55, "refractive_index_at_589_nm_by_polarisation": {"at 21° from c": 0.93, "along b": 1.59, "at 11° from a": 1.97}, "birefringence_at_long_wavelengths": 0.319, "birefringence_at_589_nm": 1.038, "abbe_number": null, "onset_of_direct_absorption_at_1_per_μm_eV": 1.35, "onset_above_band_gap_eV": 0.04, "onset_of_direct_absorption_at_10_per_μm_eV": 1.55, "direct_absorption_at_589_nm_per_μm": 2.7, "efficiency_of_an_ideal_solar_cell_0.5_μm_thick_by_direct_absorption_percent": 30.2}, "structure": {"cell": {"a": 16.625, "b": 5.481, "c": 11.136, "beta": 121.71}, "sites": [["Rb", "4i", 0.2783, 0, 0.6888], ["Rb", "4i", 0.4259, 0, 0.2313], ["Mn", "2a", 0, 0, 0], ["Br", "2b", 0, 0.5, 0], ["Br", "4i", 0.0697, 0, 0.2579], ["Br", "4i", 0.1636, 0, 0.0322], ["Br", "4i", 0.3585, 0, 0.4626]], "relaxed_in": "r²SCAN+U+rVV10 (U = 1.7 eV on Mn)", "starting_structure": "a calculated one from the Alexandria database"}, "ground_state": {"method": "r²SCAN+U+rVV10", "program": "dft", "energy_above_hull_meV_per_atom": 51, "magnetic_order": "antiferromagnetic"}, "notes_on_the_results": {"notes": ["Every transition is moved up by 0.71 eV, which makes the least direct gap 1.34 eV, as in HSE06. The band gap in HSE06 is 1.31 eV, and without phonons nothing is absorbed between the two.", "The transition across r²SCAN+U+rVV10's least direct gap is forbidden or nearly so: its Kane energy 2|p|²/m is under 0.01 eV. No transition at that point up to 3.0 eV higher has a mean Kane energy of 1 eV.", "Some polarisation reaches 1 per μm at 1.34 eV, and at 1.52 eV all of them do, a spread of 0.17 eV. The first polarisation lies at 11° from c and the last at 14° from a, 78° apart.", "Up to 8 eV, the mean ε₂, smoothed by 0.1 eV, has 7 peaks, of which the lowest in energy and the most prominent are 4.1 at 1.6 eV, 2.1 at 3.9 eV, 1.2 at 5.4 eV and 2.1 at 7.0 eV.", "Light of 589 nm lies above the direct gap, so the index there is the real part of a complex one, which we haven't tested and which can change fast with the wavelength. The mean index rises by 0.1185 from 656 to 486 nm, for an Abbe number of 4.7, which doesn't count, since the crystal absorbs at or near those wavelengths.", "Sunlight (AM1.5G) offers 35.6 mA/cm² above the band gap of 1.31 eV, of which a film 500 nm thick on a mirror, with no reflection at its front, absorbs 32.3. With only the radiative loss of a perfect absorber with that gap, a film's efficiency would be 30.2%. That is as uncertain as the absorption near the edge.", "The shift exceeds the gap that it corrects, so the strength of the absorption near the edge is uncertain. Where that absorption is strong, the index is uncertain too, even at long wavelengths. In a magnet one shift for all transitions is crude, and those within an ion's own shell, which colour many such crystals, are missing. Its magnetic order, with its orbitals, has less symmetry than the given structure, and so adds to any difference between polarisations. Domains, or warmth, would average that part out."]}, "run_times": {"this_property": ["HSE06 single point with band energies (24 atoms, 8 k-points, bands at 6 k-points, spin-polarised): 83 s on 32 vCPUs (Intel Xeon).", "r²SCAN+U+rVV10 single point with independent-particle optics (24 atoms, 60 k-points, 256 bands, k·p interpolation between the k-points, spin-polarised): 1.9 min on 16 vCPUs (AMD EPYC).", "r²SCAN+U+rVV10 single point with independent-particle optics (24 atoms, 60 k-points, 1 k-point for the optics, 51 empty bands, spin-polarised): 52 s on 16 vCPUs (AMD EPYC).", "Together these used 88 vCPU-minutes."]}}